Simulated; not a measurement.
{"formula": "SrCr2B6", "space_group": "Immm", "property": "relaxed structure and formation energy", "method": {"name": "r²SCAN", "program": "dft", "known_error": "On magnetic metals in our tests, it missed measured formation enthalpies by 0.08 eV per atom and volumes by 2% on average. Its competing phases and elements may have used any of our builds. Put on one zero, their energies agreed within 0.13 meV per atom in nine of ten, but about one magnetic run in fifty ended in another state."}, "notes": ["A learned potential took the relaxation's first steps, and DFT finished it. No distortion of lower symmetry was looked for, except any that an order of spins or orbitals brings, so the crystal may be unstable against one.", "The hull is built from a list of measured and predicted phases of these elements, in the same method. Most of those were relaxed by a learned potential and then loosely by DFT, which in a few left the potential's cell as it was.", "In our tests the cohesive energies of 22 transition metals missed by 0.4 eV per atom on average, and a compound carries its elements' errors in proportion.", "The states at the Fermi level are averaged over about 0.1 eV.", "A label such as B1 counts that element's sites, in the structure's order.", "Our list of phases has no other structure of this formula, so none was compared.", "r²SCAN puts the magnetic metals Cr, Fe and Co too low in energy beside many of their compounds, so one that has been made can seem unstable, most of all where that element is among its competing phases. In our tests, the formation energies of CoSb, Co₂P, Zr₂Co, HfCo₂, FeGe, FeSi and Cr₃Si lay about 0.1 to 0.2 eV per atom above measured ones, but those of Pt's alloys with Cr or Fe (CrPt₃, FePt, FePt₃ and Fe₃Pt) lay about as far below.", "r²SCAN can give a metal moments that are too large, or that the real one lacks, and can choose the wrong order."], "structure": {"cell": {"a": 3.088, "b": 6.726, "c": 8.374}, "sites": [["Sr", "2a", 0, 0, 0], ["Cr", "4j", 0.5, 0, 0.3445], ["B", "4h", 0, 0.1338, 0.5], ["B", "8l", 0, 0.2316, 0.3011]], "relaxed_in": "r²SCAN", "before_relaxation": {"source": "a calculated one from the Alexandria database", "space_group": "Immm", "cell": {"a": 3.067, "b": 6.692, "c": 8.389}, "sites": [["Sr", "2a", 0, 0, 0], ["Cr", "4j", 0.5, 0, 0.3436], ["B", "4h", 0, 0.133, 0.5], ["B", "8l", 0, 0.2324, 0.3009]]}}, "values": {"formation_energy_eV_per_atom": -0.376, "energy_above_hull_meV_per_atom": 86, "cohesive_energy_eV_per_atom": 5.48, "band_gap_eV": 0.0, "states_at_fermi_level_per_eV_per_atom": 0.34, "unenhanced_sommerfeld_coefficient_mJ_per_K2_per_mol_of_atoms": 0.8, "density_g_per_cm3": 4.9, "volume_Å3_per_atom": 9.66, "magnetic_order": "antiferromagnetic", "kind_of_order_is_decided_in_this_method": true, "net_moment_μB_per_formula_unit": 0.0, "dimensions_of_bonding": 3, "is_polar": false, "nearest_neighbours_Å": {"B–B": 1.78, "Cr–B": 2.18, "Sr–B": 2.9}, "neighbours": {"Sr": "16 B (8 at 2.90, 4 at 2.91 and 4 at 2.96 Å), 2 Sr at 3.09 Å and 4 Cr at 3.27 Å", "Cr": "10 B (2 at 2.18, 4 at 2.21 and 4 at 2.22 Å), 1 Cr at 2.60 Å and 2 Sr at 3.27 Å [2 more Cr at 3.09 Å]", "B1": "3 B (2 at 1.79 and 1 at 1.80 Å), 4 Cr at 2.21 Å and 2 Sr at 2.91 Å", "B2": "3 B (2 at 1.78 and 1 at 1.79 Å), 3 Cr (1 at 2.18 and 2 at 2.22 Å) and 3 Sr (2 at 2.90 and 1 at 2.96 Å)"}, "lowest_mixture_of_other_formulas": [{"formula": "SrB6", "space_group": "Pm-3m", "share_of_atoms": 0.518, "formation_energy_eV_per_atom": -0.527, "structure_is_from": "the Materials Project"}, {"formula": "CrB", "space_group": "I4_1/amd", "share_of_atoms": 0.444, "formation_energy_eV_per_atom": -0.424, "structure_is_from": "the Materials Project"}, {"formula": "Sr", "share_of_atoms": 0.037}], "energy_above_that_mixture_meV_per_atom": 86}, "notes_on_the_results": {"notes": ["The formation energy is relative to fcc Sr (ferromagnetic in r²SCAN, unlike the real metal; the moments lower that metal by about 8 meV per Sr atom), antiferromagnetic bcc Cr and α-rhombohedral B."]}, "run_times": {"relaxation_and_ground_state": ["The learned potential PET-OMat, first guess at the structure, which DFT may not use (9 atoms): 10 s on 4 vCPUs (AMD EPYC).", "r²SCAN single point, 9 runs (9 atoms): from 11 s to 30 s (both of those: 432 k-points, spin-polarised, light settings) on 4 vCPUs, summing to 2.5 min.", "r²SCAN single point, 15 runs (spin-polarised): from 10 s (18 atoms, 288 k-points, light settings) to 18 s (18 atoms, 567 k-points) on 16 vCPUs, summing to 3.1 min.", "r²SCAN relaxation, 6 runs (spin-polarised): from 9 s (9 atoms, 432 k-points, 6 steps) to 22 s (18 atoms, 245 k-points, 6 steps) on 16 vCPUs, summing to 97 s.", "r²SCAN single point with band energies (18 atoms, 567 k-points, bands at 375 k-points, spin-polarised): 27 s on 16 vCPUs (AMD EPYC).", "Together these used 94 vCPU-minutes."]}}